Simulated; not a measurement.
{"formula": "Pd8Al2S", "space_group": "C2/m", "property": "relaxed structure and formation energy", "method": {"name": "r²SCAN", "program": "dft", "known_error": "On alloys and other crystals with few anions or none in our tests, it missed measured formation enthalpies by 0.05 eV per atom and volumes by 1.5% on average. Its competing phases and elements may have used any of our builds. Put on one zero, their energies agreed within 0.13 meV per atom in nine of ten, but about one magnetic run in fifty ended in another state."}, "notes": ["A learned potential took the relaxation's first steps, and DFT finished it. No distortion of lower symmetry was looked for, except any that an order of spins or orbitals brings, so the crystal may be unstable against one.", "The hull is built from a list of measured and predicted phases of these elements, in the same method. Most of those were relaxed by a learned potential and then loosely by DFT, which in a few left the potential's cell as it was.", "In our tests the cohesive energies of 22 transition metals missed by 0.4 eV per atom on average, and a compound carries its elements' errors in proportion.", "The states at the Fermi level are averaged over about 0.1 eV.", "A label such as Pd1 counts that element's sites, in the structure's order.", "The formation energy is relative to fcc Pd (ferromagnetic in r²SCAN, unlike the real metal; the moments lower that metal by about 10 meV per Pd atom), fcc Al and orthorhombic S₈.", "Our list of phases has no other structure of this formula, so none was compared."], "structure": {"cell": {"a": 14.928, "b": 4.163, "c": 5.5, "beta": 107.52}, "sites": [["Pd", "4i", 0.0989, 0, 0.4322], ["Pd", "4i", 0.1537, 0, 0.9545], ["Pd", "4i", 0.2911, 0, 0.7043], ["Pd", "4i", 0.4753, 0, 0.2302], ["Al", "4i", 0.3162, 0, 0.2858], ["S", "2a", 0, 0, 0]], "relaxed_in": "r²SCAN", "before_relaxation": {"source": "a calculated one from the Alexandria database", "space_group": "C2/m", "cell": {"a": 14.958, "b": 4.216, "c": 5.544, "beta": 107.47}, "sites": [["Pd", "4i", 0.0991, 0, 0.4324], ["Pd", "4i", 0.1536, 0, 0.9543], ["Pd", "4i", 0.2924, 0, 0.706], ["Pd", "4i", 0.4765, 0, 0.2304], ["Al", "4i", 0.3162, 0, 0.2855], ["S", "2a", 0, 0, 0]]}}, "values": {"formation_energy_eV_per_atom": -0.534, "energy_above_hull_meV_per_atom": 32, "cohesive_energy_eV_per_atom": 4.44, "band_gap_eV": 0.0, "states_at_fermi_level_per_eV_per_atom": 0.38, "unenhanced_sommerfeld_coefficient_mJ_per_K2_per_mol_of_atoms": 0.88, "density_g_per_cm3": 9.55, "volume_Å3_per_atom": 14.82, "magnetic_order": "none", "dimensions_of_bonding": 3, "is_polar": false, "nearest_neighbours_Å": {"Pd–S": 2.38, "Pd–Al": 2.44}, "neighbours": {"Pd1": "1 S at 2.39 Å, 2 Al at 2.68 Å and 10 Pd at 2.74 to 3.26 Å", "Pd2": "1 S at 2.38 Å, 3 Al (1 at 2.56 and 2 at 2.58 Å) and 7 Pd at 2.74 to 2.98 Å", "Pd3": "4 Al (1 at 2.44, 2 at 2.64 and 1 at 3.11 Å) and 8 Pd at 2.76 to 3.04 Å", "Pd4": "1 Al at 2.48 Å, 2 S at 2.52 Å and 8 Pd (6 at 2.78 to 2.84 and 2 at 3.20 Å)", "Al": "10 Pd (9 at 2.44 to 2.68 and 1 at 3.11 Å)", "S": "8 Pd (2 at 2.38, 2 at 2.39 and 4 at 2.52 Å) [SPd₈ cube]"}, "shortest_distances_of_other_pairs_Å": {"Al–Al": 3.79}, "lowest_mixture_of_other_formulas": [{"formula": "Pd13Al5", "space_group": "C2/m", "share_of_atoms": 0.409, "formation_energy_eV_per_atom": -0.714, "structure_is_by_analogy": true}, {"formula": "Pd5Al", "space_group": "Pnma", "share_of_atoms": 0.409, "formation_energy_eV_per_atom": -0.463, "structure_is_from": "the Materials Project"}, {"formula": "PdS", "space_group": "P4_2/m", "share_of_atoms": 0.182, "formation_energy_eV_per_atom": -0.467, "structure_is_from": "the Materials Project"}], "energy_above_that_mixture_meV_per_atom": 32}, "notes_on_the_results": {"notes": ["No lower state came from starting with parallel spins."]}, "run_times": {"relaxation_and_ground_state": ["The learned potential PET-MAD, first guess at the structure, which DFT may not use (11 atoms): 12 s on 4 vCPUs (AMD EPYC).", "r²SCAN single point, 2 runs (11 atoms): 10 s (200 k-points, light settings) and 16 s (72 k-points, spin-polarised) on 4 vCPUs (AMD EPYC).", "r²SCAN single point, 3 runs (11 atoms): from 6 s (200 k-points, spin-polarised, light settings) to 15 s (576 k-points) on 16 vCPUs (AMD EPYC), summing to 28 s.", "r²SCAN relaxation (11 atoms, 243 k-points, 6 steps): 16 s on 16 vCPUs (AMD EPYC).", "r²SCAN single point with band energies (11 atoms, 315 k-points, bands at 372 k-points): 14 s on 16 vCPUs (AMD EPYC).", "Together these used 18 vCPU-minutes."]}}